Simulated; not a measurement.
{"formula": "Na(CH4ON2)Cl·H2O", "space_group": "C2", "property": "effective masses", "method": {"name": "r²SCAN+rVV10 without spin–orbit coupling or phonons, as the bare bands' conductivity masses, averaged over each edge's carriers at 300 K", "program": "The DFT code and BoltzTraP2 26.3.1", "known_error": "We have no test on bands as narrow as its holes', whose masses depend strongly on the functional, and whose real carriers often hop as small polarons, while in our tests the electrons' masses of 12 semiconductors were 8% off HSE06's."}, "notes": ["A carrier's mass is the harmonic mean over directions.", "The distance to the next band is the least at one k-point, among the states within 0.1 eV of the edge.", "Values are capped at 50 mₑ. A heavier mass is only rough, and the interpolation's noise can make it far too light.", "Coordinates of k are in the reciprocal axes of the conventional cell.", "The remaining notes are on the crystal's structure and ground state.", "The gap in r²SCAN+rVV10 is typically 20 to 30% too narrow, by our tests."], "structure": {"cell": {"a": 18.275, "b": 5.074, "c": 6.353, "beta": 109.27}, "sites": [["Na", "4c", 0, 0, 0.2379], ["C", "4c", 0.1622, 0.7943, 0.1704], ["O", "2a", 0, 0.3517, 0], ["O", "2b", 0, 0.6836, 0.5], ["O", "4c", 0.0895, 0.8001, 0.0839], ["N", "4c", 0.1976, 0.6233, 0.3338], ["N", "4c", 0.2073, 0.963, 0.105], ["H", "4c", 0.0433, 0.4763, 0.0413], ["H", "4c", 0.0441, 0.563, 0.5461], ["H", "4c", 0.165, 0.4971, 0.389], ["H", "4c", 0.1823, 0.0683, 0.9642], ["H", "4c", 0.2559, 0.6006, 0.3861], ["H", "4c", 0.2343, 0.4527, 0.8289], ["Cl", "4c", 0.117, 0.2161, 0.6066]], "relaxed_in": "r²SCAN+rVV10", "starting_structure": "a measured one from the Crystallography Open Database"}, "values": {"electron_mass_mₑ": 0.58, "electron_masses_by_direction_mₑ": {"at 9° from the normal to the bc plane": 0.56, "along b": 0.57, "at 9° from c": 0.62}, "electron_density_of_states_mass_mₑ": 0.58, "effective_density_of_conduction_states_at_300_K_per_cm3": 1.1e+19, "conduction_bottom_at": "Γ", "distance_to_the_next_conduction_band_eV": 1.11, "hole_mass_mₑ": 5.3, "hole_masses_by_direction_mₑ": {"along b": 2.6, "along c": 5.5, "normal to the bc plane": "over 50"}, "hole_density_of_states_mass_mₑ": 9.2, "effective_density_of_valence_states_at_300_K_per_cm3": 7e+20, "valence_top_at": "near k = (1, 0.4, 0)", "distance_to_the_next_valence_band_eV": 0.0}, "ground_state": {"method": "r²SCAN+rVV10", "program": "dft", "energy_above_hull_meV_per_atom": 20, "magnetic_order": "none"}, "notes_on_the_results": {"notes": ["Holes, whose edge lies at a point near k = (1, 0.4, 0): 2.60 mₑ along b, 5.53 along c and 290 normal to the bc plane, with a harmonic mean of 5.28. Their density-of-states mass, with all bands and valleys, is 9.20 mₑ. At the edge's own wavevector, the next band lies 0.17 eV lower. Among the states within 0.1 eV of the edge, that vertical distance falls to zero.", "The remaining notes are on the crystal's structure and ground state.", "Its volume ends 6% smaller than in the measured structure from which it began. The calculation leaves out thermal and zero-point expansion."]}, "run_times": {"this_property": ["r²SCAN+rVV10 single point with band energies, 5 runs (26 atoms, 36 k-points): from 10 s (bands at 58 k-points) to 26 s (bands at 320 k-points) on 16 vCPUs (AMD EPYC), summing to 97 s.", "r²SCAN+rVV10 single point with band energies (26 atoms, 36 k-points, bands at 1 k-point): 12 s on 4 vCPUs (AMD EPYC).", "BoltzTraP2, band interpolation and Boltzmann transport (26 atoms, 4 bands, 580 irreducible k-points): 6 s on 4 vCPUs (AMD EPYC).", "Together these used 27 vCPU-minutes."]}}